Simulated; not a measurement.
{"formula": "Ca5Pd4Zn", "space_group": "P4/mmm", "property": "relaxed structure and formation energy", "method": {"name": "r²SCAN", "program": "dft", "known_error": "On alloys and other crystals with few anions or none in our tests, it missed measured formation enthalpies by 0.05 eV per atom and volumes by 1.5% on average. Its competing phases and elements may have used any of our builds. Put on one zero, their energies agreed within 0.13 meV per atom in nine of ten, but about one magnetic run in fifty ended in another state."}, "notes": ["A learned potential took the relaxation's first steps, and DFT finished it. No distortion of lower symmetry was looked for, except any that an order of spins or orbitals brings, so the crystal may be unstable against one.", "The hull is built from a list of measured and predicted phases of these elements, in the same method. Most of those were relaxed by a learned potential and then loosely by DFT, which in a few left the potential's cell as it was.", "In our tests the cohesive energies of 22 transition metals missed by 0.4 eV per atom on average, and a compound carries its elements' errors in proportion.", "The states at the Fermi level are averaged over about 0.1 eV.", "A label such as Ca1 counts that element's sites, in the structure's order.", "The formation energy is relative to fcc Ca, fcc Pd (ferromagnetic in r²SCAN, unlike the real metal; the moments lower that metal by about 10 meV per Pd atom) and hcp Zn.", "Our list of phases has no other structure of this formula, so none was compared."], "structure": {"cell": {"a": 3.55, "c": 17.478}, "sites": [["Ca", "1a", 0, 0, 0], ["Ca", "2g", 0, 0, 0.1957], ["Ca", "2g", 0, 0, 0.392], ["Pd", "2h", 0.5, 0.5, 0.0986], ["Pd", "2h", 0.5, 0.5, 0.2943], ["Zn", "1d", 0.5, 0.5, 0.5]], "relaxed_in": "r²SCAN", "before_relaxation": {"source": "a calculated one from the Alexandria database", "space_group": "P4/mmm", "cell": {"a": 3.588, "c": 17.511}, "sites": [["Ca", "1a", 0, 0, 0], ["Ca", "2g", 0, 0, 0.1962], ["Ca", "2g", 0, 0, 0.392], ["Pd", "2h", 0.5, 0.5, 0.0988], ["Pd", "2h", 0.5, 0.5, 0.2952], ["Zn", "1d", 0.5, 0.5, 0.5]]}}, "values": {"formation_energy_eV_per_atom": -0.581, "energy_above_hull_meV_per_atom": 80, "cohesive_energy_eV_per_atom": 3.41, "band_gap_eV": 0.0, "states_at_fermi_level_per_eV_per_atom": 0.26, "unenhanced_sommerfeld_coefficient_mJ_per_K2_per_mol_of_atoms": 0.62, "density_g_per_cm3": 5.21, "volume_Å3_per_atom": 22.03, "magnetic_order": "none", "dimensions_of_bonding": 3, "is_polar": false, "nearest_neighbours_Å": {"Ca–Pd": 3.03, "Ca–Zn": 3.14}, "neighbours": {"Ca1": "8 Pd at 3.04 Å and 6 Ca (2 at 3.42 and 4 at 3.55 Å)", "Ca2": "8 Pd (4 at 3.03 and 4 at 3.04 Å) and 6 Ca (1 at 3.42, 1 at 3.43 and 4 at 3.55 Å)", "Ca3": "4 Pd at 3.04 Å, 4 Zn at 3.14 Å and 5 Ca (1 at 3.43 and 4 at 3.55 Å)", "Pd1": "8 Ca (4 at 3.03 and 4 at 3.04 Å) and 6 Pd (1 at 3.42, 1 at 3.45 and 4 at 3.55 Å)", "Pd2": "8 Ca at 3.04 Å and 5 Pd (1 at 3.42 and 4 at 3.55 Å)", "Zn": "8 Ca at 3.14 Å"}, "shortest_distances_of_other_pairs_Å": {"Zn–Zn": 3.55, "Pd–Zn": 3.59}, "lowest_mixture_of_other_formulas": [{"formula": "Ca3Pd2", "space_group": "R-3", "share_of_atoms": 0.5, "formation_energy_eV_per_atom": -0.621, "structure_is_from": "the Materials Project"}, {"formula": "Ca2Pd2Zn", "space_group": "Immm", "share_of_atoms": 0.5, "formation_energy_eV_per_atom": -0.701, "structure_is_by_analogy": true}], "energy_above_that_mixture_meV_per_atom": 80}, "notes_on_the_results": {"notes": ["No lower state came from starting with parallel spins.", "Its electrons could fill whole bands, but these overlap the next by at least 1.19 eV."]}, "run_times": {"relaxation_and_ground_state": ["The learned potential PET-MAD, first guess at the structure, which DFT may not use (10 atoms): 12 s on 4 vCPUs (Intel Xeon).", "r²SCAN single point, 5 runs (10 atoms): from 12 s (50 k-points, spin-polarised) to 18 s (144 k-points, spin-polarised, light settings) on 4 vCPUs (AMD EPYC), summing to 71 s.", "r²SCAN relaxation (10 atoms, 256 k-points, 4 steps): 5 s on 16 vCPUs (AMD EPYC).", "r²SCAN single point with band energies (10 atoms, 256 k-points, bands at 130 k-points): 8 s on 16 vCPUs (AMD EPYC).", "Together these used 9.0 vCPU-minutes."]}}